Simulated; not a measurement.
{"formula": "Sc3OsZn2", "space_group": "Cmmm", "property": "orbital make-up of the electronic states", "method": {"name": "r²SCAN, with Löwdin's projections of the states", "program": "our DFT code", "known_error": "In our tests on 61 crystals, our DFT code and VASP agreed within 0.05 eV on a centre and 1 point on a share nine times in ten, but another choice of orbitals often changes a share by 10 to 60% of itself, and typically moves a centre by 0.1 eV, or by 0.3 for an early metal's d and 0.7 for a metal's p."}, "notes": ["Our DFT code projects the states on free atoms' orbitals, made orthogonal by Löwdin's method, and our own script averages over energy, so counts and shares are approximate.", "A shell's centre is the mean energy of the middle 80% of its filled states, over all its element's atoms, and its marks are the means around their 10% and 90% points. Its count includes its share of the bonds, so a formally empty shell has one too.", "In our tests against measurement (in arXiv:1505.05245 and arXiv:2007.11150), r²SCAN put the d states of Zn and Cd 1.6 to 3.2 eV too high.", "Energies are from the Fermi level, and states are counted down to −12 eV, or −17 for Sc 3d and Zn 3d. A shell may have gaps between its marks, so its centre is a mean and needn't be a level. Weight in a distant band can pull a mark far out, and the centre too.", "Densities of states are of both spins, and are converged to about 5%, except beside narrow peaks and in dips. Those at the Fermi level are averaged over about 0.1 eV, so beside a steep edge they take in its tail.", "The rest of the states lies in shells that aren't named, such as most elements' outer s, or in no orbital, as between the atoms. Most metals' empty p shells aren't projected on, so their neighbours' counts and shares take in part of that weight.", "The d shell of Sc is wide enough to take in part of the neighbours' states, so its weight in the filled states and at the Fermi level can be too high.", "These states are calculated without spin–orbit coupling, which would split Os 5d."], "structure": {"cell": {"a": 4.657, "b": 13.902, "c": 3.292}, "sites": [["Sc", "2a", 0, 0, 0], ["Sc", "4i", 0, 0.3428, 0], ["Os", "2c", 0.5, 0, 0.5], ["Zn", "4j", 0, 0.1668, 0.5]], "relaxed_in": "r²SCAN", "starting_structure": "a calculated one from the Alexandria database"}, "values": {"filled_shells": {"Sc 3d": {"electrons_per_atom": 2.0, "centre_eV": -1.88, "lower_mark_eV": -4.4, "upper_mark_eV": -0.4}, "Os 5d": {"electrons_per_atom": 7.3, "centre_eV": -2.15, "lower_mark_eV": -3.3, "upper_mark_eV": -1.2}, "Zn 3d": {"electrons_per_atom": 9.9, "centre_eV": -7.28, "lower_mark_eV": -7.4, "upper_mark_eV": -7.1}}, "states_at_the_fermi_level_per_eV_per_atom": 0.4, "mean_states_per_eV_per_atom_in_ranges_from_the_fermi_level": {"−1.5 to 0 eV": 0.64, "−0.3 to 0 eV": 0.45, "0 to 0.3 eV": 0.51, "0 to 1.5 eV": 0.45}, "shares_at_the_fermi_level_percent": {"Sc 3d": 60, "Os 5d": 7, "Zn 3d": 1, "the rest": 32}, "states_at_the_fermi_level_per_eV_per_atom_of_its_element": {"Sc 3d": 0.47, "Os 5d": 0.17, "Zn 3d": 0.011}}, "ground_state": {"method": "r²SCAN", "program": "our DFT code", "energy_above_hull_meV_per_atom": 0, "magnetic_order": "none"}, "notes_on_the_results": {"notes": ["Within 1.5 eV of the Fermi level the density of states, per eV and atom and averaged over about 0.1 eV, is highest (0.96) at the upper end of that range. Within 1.5 eV of the Fermi level it is lowest (0.15) at +1.10 eV."]}, "run_times": {"this_property": ["Our DFT code, r²SCAN single point with density of states (6 atoms, 704 k-points, 4,500-point k-mesh for the density of states): 37 s on 16 vCPUs (Intel Xeon)."]}}